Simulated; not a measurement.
{"formula": "Pt2Ag5Au5", "space_group": "C2/m", "property": "optical response and colour of a metal", "method": {"name": "r²SCAN", "program": "dft", "known_error": "In our tests on 21 metals, its reflectance near 633 nm missed the measured one by 4 percentage points in the median, but by 19 to 28 in copper, TiN and AuAl₂, and in an earlier test by 38 in VN."}, "notes": ["The spectrum is that of independent particles, without local fields or spin–orbit coupling. The free electrons' damping isn't calculated, but taken as 0.1 eV. The transitions between bands are smeared by 0.1 eV, and their lifetimes, which would smooth peaks and dips, are left out.", "A reflectance is a flat surface's at normal incidence, and the colour is that of its mirror reflection in daylight. They and ε are means over polarisations. The film is free-standing and has that mean ε, and the sunlight is AM1.5G. The sphere is far smaller than the wavelength, and a value for a range is a mean over photon energy.", "r²SCAN puts the filled d bands of Ag and Au too high, so any transitions from them begin too low, in a true metal by some tenths of an eV.", "The lowest plasmon is taken as the first energy at which ε₁ rises through zero with an ε₂ under 2, or under 5 if that zero is sharp."], "structure": {"cell": {"a": 12.041, "b": 4.151, "c": 9.042, "beta": 115.77}, "sites": [["Pt", "4i", 0.4162, 0, 0.7477], ["Ag", "2a", 0, 0, 0], ["Ag", "4i", 0.0822, 0, 0.75], ["Ag", "4i", 0.1675, 0, 0.4997], ["Au", "2d", 0, 0.5, 0.5], ["Au", "4i", 0.2478, 0, 0.2491], ["Au", "4i", 0.3368, 0, 0.0006]], "relaxed_in": "r²SCAN", "starting_structure": "a calculated one from the Alexandria database"}, "values": {"unscreened_plasma_energy_of_free_electrons_eV": 5.98, "least_unscreened_plasma_energy_over_polarisations_eV": 5.42, "polarisation_of_plasmon_and_onset": "in the direction in which the crystal conducts best", "lowest_plasmon_eV": null, "interband_onset_eV": null, "reflectance_percent": {"450 nm": 54, "550 nm": 59, "633 nm": 65, "650 nm": 66}, "permittivity_at_633_nm": {"ε1": -9.3, "ε2": 13}, "interband_ε2": {"0.5 eV": 83, "0.75 eV": 63, "1 eV": 34, "1.25 eV": 17, "1.5 eV": 14, "2 eV": 12, "3 eV": 8.6, "5 eV": 4.7}, "plasmonic_quality_−ε1/ε2_at_633_nm": 0.72, "colour_CIELAB": {"L*": 82, "a*": 1, "b*": 6, "C*": 6}, "sunlight_absorbed_by_an_opaque_piece_percent": 30, "daylight_through_a_10_nm_film_percent": 33, "width_of_hyperbolic_range_eV": 0.0, "absorption_of_a_small_sphere_in_water_um2_per_um3": {"400 to 700 nm": 24, "700 to 1350 nm": 4.1}, "mean_interband_ε2_from_800_to_2500_nm": 39}, "ground_state": {"method": "r²SCAN", "program": "dft", "energy_above_hull_meV_per_atom": 21, "magnetic_order": "none"}, "notes_on_the_results": {"notes": ["The free electrons' plasma energy is 5.98 eV (6.6 at 54° from a, 5.8 along b and 5.4 at 29° from c). The plasmon is given for light polarised in the direction in which the crystal conducts best. That polarisation's ε₁ first rises through zero at 5.92 eV, but with an ε₂ of 4.0 that is too damped to count as a plasmon. With such a loss a zero counts only if its width is under a fifth of its energy, and this one's width is more than that energy. That polarisation has no plasmon up to 24 eV.", "For light polarised in the direction in which the crystal conducts best, the ε₂ of the transitions between bands is already over 1 at 0.3 eV, the lowest energy that is looked at, so no onset is given.", "At 633 nm, depending on the polarisation, the reflectance runs from 62 to 67%, a contrast of 4 points by the unrounded values.", "The absorption of a small sphere of it in water has no strong, clear peak between 0.5 and 5 eV, but rises to 86 μm² per μm³ by 5 eV. The sphere's plasmon needs ε₁ near −3.5 and a small ε₂.", "From 5.90 eV to 6.05 eV, ε₁ is negative for one polarisation and positive for another. But to count as hyperbolic it has to be larger in size than ε₂ in both, and no such range is 0.05 eV wide. Within that stretch it comes nearest at 5.98 eV, where ε is −0.06 + 3.8i at 8° from c and 0.06 + 3.9i along b."]}, "run_times": {"this_property": ["r²SCAN single point with independent-particle optics (12 atoms, 288 k-points, 186 bands, k·p interpolation between the k-points): 96 s on 16 vCPUs (Intel Xeon)."]}}